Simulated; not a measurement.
{"formula": "BaCa2PdO5", "space_group": "Immm", "property": "Seebeck coefficient against doping and temperature", "of": {"carriers": "electrons"}, "method": {"name": "Boltzmann equation at a constant relaxation time, on r²SCAN's bands with spin–orbit coupling", "program": "The DFT code and BoltzTraP2 26.3.1", "known_error": "In our tests on six undoped semimetals at 300 K, it had the wrong sign in four, and missed the measured coefficients by 9 to 177 μV/K. In later tests with the DFT code on ScAs and WSi₂, whose bands overlap by over 1 eV, it had the right signs, and missed their small coefficients by up to 7 μV/K. In our tests on 18 doped crystals with gaps under 1 eV in r²SCAN, it missed 76 measured coefficients by 24 μV/K in the median, and nine in ten by under 100."}, "notes": ["BoltzTraP2 interpolated the bands from 437 k-points that symmetry leaves distinct, and misses further points near the edges by about 1 meV.", "Each mass is that of one parabolic band with as many electrons and the same conductivity or Seebeck coefficient. Those are of the electrons alone, and count the undoped crystal's own among them.", "While one sign of carrier conducts, the coefficient depends on how the relaxation time changes with energy, and not on its length. The second set of values has scattering in proportion to the density of states, which in doped crystals missed measurements by more, nearly always falling short, and sometimes had the wrong sign. Among undoped semimetals it had the measured sign in CoSi, NbP, NbAs, TaAs and ScAs, but on r²SCAN's bands not in Fe₂VAl.", "Doping only moves the Fermi level in the static crystal's bands, which is crude at 10²¹ per cm³. Phonon drag and polarons are left out, and whether the crystal can be so doped or so heated isn't calculated."], "caution": "Some of these results are doubtful; see the notes after them.", "values": {"net_doping_per_cm3": [1e+18, 1e+19, 1e+20, 1e+21], "seebeck_coefficient_microvolt_per_K": {"300 K": [-93, -98, -122, -45], "600 K": [-136, -138, -148, -73], "900 K": [-134, -134, -136, -87]}, "seebeck_coefficient_with_scattering_by_density_of_states_microvolt_per_K": {"300 K": [-79, -76, -45, -71], "600 K": [-111, -111, -108, -95], "900 K": [-152, -152, -150, -111]}, "seebeck_coefficient_by_axis_microvolt_per_K": {"a": {"300 K": [-114, -117, -130, -46], "600 K": [-156, -157, -161, -74], "900 K": [-148, -148, -148, -88]}, "b": {"300 K": [136, 128, 23, 27], "600 K": [159, 159, 149, 52], "900 K": [164, 164, 165, 119]}, "c": {"300 K": [-108, -105, -70, 23], "600 K": [-90, -89, -77, 15], "900 K": [-41, -41, -40, 6]}}, "conductivity_over_relaxation_time_1e18_per_ohm_m_s": {"300 K": [5.0, 5.3, 9.2, 73], "600 K": [14, 14, 17, 72], "900 K": [25, 26, 28, 72]}, "conductivity_over_relaxation_time_by_axis_1e18_per_ohm_m_s": {"a": {"300 K": [13, 14, 26, 220], "600 K": [38, 39, 48, 210], "900 K": [72, 73, 81, 210]}, "b": {"300 K": [1.2, 1.2, 0.99, 0.9], "600 K": [2.4, 2.3, 1.9, 0.94], "900 K": [3.1, 3.0, 2.7, 1.1]}, "c": {"300 K": [0.67, 0.71, 1.1, 1.5], "600 K": [0.93, 0.94, 1.1, 1.5], "900 K": [1.1, 1.1, 1.1, 1.4]}}, "undoped_seebeck_coefficient_microvolt_per_K": {"300 K": -92, "600 K": -136, "900 K": -134}, "undoped_seebeck_coefficient_with_scattering_by_density_of_states_microvolt_per_K": {"300 K": -79, "600 K": -111, "900 K": -152}, "undoped_seebeck_coefficient_by_axis_microvolt_per_K": {"a": {"300 K": -113, "600 K": -156, "900 K": -148}, "b": {"300 K": 137, "600 K": 160, "900 K": 164}, "c": {"300 K": -109, "600 K": -90, "900 K": -41}}, "undoped_conductivity_over_relaxation_time_1e18_per_ohm_m_s": {"300 K": 5.0, "600 K": 14, "900 K": 25}, "undoped_conductivity_over_relaxation_time_by_axis_1e18_per_ohm_m_s": {"a": {"300 K": 13, "600 K": 38, "900 K": 72}, "b": {"300 K": 1.3, "600 K": 2.4, "900 K": 3.1}, "c": {"300 K": 0.67, "600 K": 0.92, "900 K": 1.1}}, "undoped_carriers_of_each_sign_per_cm3": {"300 K": 5e+19, "600 K": 1.5e+20, "900 K": 3e+20}, "fermi_level_above_the_conduction_band_bottom_eV": {"300 K": [0.06, 0.06, 0.1, 0.26], "600 K": [0.08, 0.08, 0.1, 0.27], "900 K": [0.1, 0.1, 0.12, 0.27]}, "conductivity_mass_in_electron_masses": {"300 K": [0.34, 0.34, 0.35, 0.38], "600 K": [0.36, 0.36, 0.37, 0.4], "900 K": [0.38, 0.38, 0.39, 0.41]}, "seebeck_mass_in_electron_masses": {"300 K": [0.96, 0.98, 1.2, 1.5], "600 K": [1.5, 1.5, 1.5, 1.3], "900 K": [1.4, 1.4, 1.4, 1.1]}, "highest_power_factor_over_relaxation_time_1e10_W_per_m_K2_s": {"300 K": 30, "600 K": 57, "900 K": 67}, "doping_at_that_power_factor_per_cm3": {"300 K": 5e+20, "600 K": 5e+20, "900 K": 5e+20}, "seebeck_coefficient_at_that_power_factor_microvolt_per_K": {"300 K": -92, "600 K": -123, "900 K": -121}, "with_a_coefficient_of_at_least_100_microvolt_per_K": {"highest_power_factor_over_relaxation_time_1e10_W_per_m_K2_s": {"300 K": 29}, "doping_at_that_power_factor_per_cm3": {"300 K": 4e+20}, "seebeck_coefficient_at_that_power_factor_microvolt_per_K": {"300 K": -101}}, "overlap_of_these_bands_eV": 0.03}, "structure": {"cell": {"a": 3.893, "b": 5.786, "c": 11.12}, "sites": [["Ba", "2a", 0, 0, 0], ["Ca", "4j", 0.5, 0, 0.2891], ["Pd", "2c", 0.5, 0.5, 0], ["O", "2d", 0.5, 0, 0.5], ["O", "8l", 0, 0.2345, 0.3646]], "relaxed_in": "r²SCAN", "starting_structure": "a calculated one, made by putting other elements into a structure from the Materials Project or the Crystallography Open Database and relaxing it with the learned potential PET-OMat"}, "ground_state": {"method": "r²SCAN", "program": "dft", "energy_above_hull_meV_per_atom": 37, "magnetic_order": "none"}, "notes_on_the_results": {"notes": ["The undoped crystal's own electrons and holes change the coefficient by 10 μV/K or more up to 10²⁰ per cm³ at 300 K, up to 10²⁰ at 600 K and up to 10²⁰ at 900 K, and the second set's often at heavier doping and lower temperature too. Those values hang on the overlap, and on giving electrons and holes the same relaxation time. r²SCAN can close a real gap. HSE06 gives these bands a gap of 1.29 eV.", "The bands have an overlap of 0.03 eV, against a gap or overlap of under 0.05 eV without spin–orbit coupling. A narrow gap or an overlap can change much with the method, and these results with it.", "Within 0.3 eV of their bottom, the conduction bands have minima at Γ (one valley).", "If the real crystal has a gap, even HSE06 may leave it too narrow or closed, since the structure was relaxed without one, which can move the bonds that set it.", "The undoped values hang on the overlap, and the coefficient above all on the assumption that electrons and holes have the same relaxation time.", "The values without an axis are for grains of all orientations side by side. It can conduct under 5% as well along b and along c as it does at best, so the coefficient there is of little use, and a few carriers of the other sign can set it.", "The highest power factor is sought among the dopings of 10¹⁷ to 10²¹ per cm³ that give the coefficient the carriers' own sign, and leave the Fermi level within 0.5 eV of the overlap. At 300 K its coefficient is under 100 μV/K in size, so the carriers' own conduction of heat would leave a poor thermoelectric.", "The remaining notes are on the crystal's structure and ground state.", "The ground state's bands, in r²SCAN, touch or overlap only slightly, and that functional can close a real gap."]}, "run_times": {"this_property": ["r²SCAN+SOC single point with band energies, 3 runs (9 atoms, 432 k-points): from 36 s (bands at 65 k-points) to 49 s (bands at 249 k-points) on 16 vCPUs (Intel Xeon), summing to 2.0 min.", "BoltzTraP2, band interpolation and Boltzmann transport (9 atoms, 8 bands, 437 irreducible k-points): 6 s on 4 vCPUs (Intel Xeon).", "BoltzTraP2, band interpolation and search for valleys (9 atoms, 8 bands, 437 irreducible k-points): 4 s on 4 vCPUs (Intel Xeon).", "Together these used 33 vCPU-minutes."]}}